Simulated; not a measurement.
{"material": "amorphous SiO₂/largely crystalline HfO₂ with an oxide layer of 75% Sn and 25% W", "family": "dipole layers between amorphous silica and largely crystalline hafnia", "design": {"dopant": "Sn", "codopant": "W", "share": 25}, "added_cations_1e14_per_cm2": {"Sn": 5.44, "W": 1.81}, "method": "Learned potentials made this structure. NEP89 quenched the two films, and PET-MAD relaxed them, and then, with every mass set to 25 u, melted the middle of the stack at 5000 K, held it at 3200 K for 4.5 ps, cooled it to 1400 K in 9 ps and then to 100 K, and relaxed it. r²SCAN at 500 eV (PAW, Γ point, dipole correction) then relaxed it for up to 12 steps, towards 0.12 eV/Å. Atoms tagged 0 stayed where the potentials put them, and those tagged 2 moved as one body. The undoped stacks' and crystalline oxides' values were calculated beforehand in the DFT code, with the same PAW files. A threshold shift is the vacuum step of a blank, which is the same stack with a layer of HfO₂, less this stack's.", "check_against_measurements": "This method missed its check: for six elements, differences between mean shifts were 0.32 V off, where 0.25 was allowed and predicting no change gives 0.44. That supports a large change's direction, and not its size. The other quantities are unchecked. No measured shift was compared for Sn. No measured shift was compared for W.", "limits": "There is no silicon channel, gate metal or fixed charge, and the layer was put at the interface by hand. The potentials have no explicit long-range electrostatics. PET-MAD's energies favour large dipoles more than r²SCAN's do, so it probably exaggerates differences between layers. The slab's free faces can set its gap. The melt's height is fixed by an assumed volume for each oxide, which the added thickness mostly repeats.", "note": "This is one small glass. Its step scatters from glass to glass by 0.6 to 1.2 V, depending on the layer, so only the mean of many is a prediction. A state's shares are as the DFT code divides it among the atoms, and another division would give other shares.", "zero_of_the_shifts": "The blank only adds HfO₂ to HfO₂, which should shift nothing, yet its vacuum step lies 0.26 ± 0.05 V from that of the stack with no layer, for an unknown cause. So the zero of these shifts is unsure by about that much, and those from the blank were mostly more negative than the measured ones. This layer's mean shift is negative from the blank and positive from the stack with no layer, so the calculation doesn't show which way it moves a threshold.", "threshold_shift_of_all_cells_V": {"mean": -0.111, "standard_error": 0.076, "cells": 116, "mean_from_the_stack_with_no_layer": 0.153}, "r2SCAN": {"vacuum_step_hafnia_less_silica_eV": -2.1, "slab_gap_eV": 2.853, "highest_filled_state_shares": {"O": 0.96, "Si": 0.01, "Hf": 0.02, "Sn": 0.01, "W": 0.0}, "lowest_empty_state_shares": {"O": 0.43, "Si": 0.0, "Hf": 0.05, "Sn": 0.08, "W": 0.44}, "threshold_shift_V": 0.834, "largest_force_left_eV_per_angstrom": 0.188, "dopants": {"Sn": {"effective_coordination_number": 4.97, "oxygen_bond_angstrom": 2.028, "share_of_its_oxygens_on_Si": 0.36, "share_of_its_oxygens_on_Hf": 0.44}, "W": {"effective_coordination_number": 4.69, "oxygen_bond_angstrom": 1.853, "share_of_its_oxygens_on_Si": 0.09, "share_of_its_oxygens_on_Hf": 0.64}}, "Si_O_Si_bridges": 42, "oxygens_on_one_Si": 12, "O_O_bonds": 0}, "structure_from_the_learned_potentials": {"cell_angstrom": [10.5, 10.5, 29.0], "elements": "O O Si O O O O O O Si Si O Si Si Si O O O Si O O O Si O O O Si Si O O Si O O O Si O Si O O Si O O O O O Si O Si O Si Si O O Si Si Si O O O O O Si O O O O Si Si O O O O Hf O O Hf Hf O O Hf O O O Hf O O O O O O O O O Hf O O O Hf Hf O O Hf O Hf O O Hf O Hf O Hf O O O Hf O Hf Hf O O O O O Hf Hf O Hf Hf Hf Hf O O O O O O Hf O O O O Hf O O O O O O O Sn Sn Sn Sn O O O Sn O O O O W O O W O O Sn O O", "tags": "01111011100000101111101111100001011011100010001001100011011011101101010121122121111122211211222211222111122221212111122222112112111111221122222211111111111111111111111111", "positions_angstrom": [[4.499, 5.243, 7.825], [2.025, 2.862, 9.523], [6.228, 5.372, 11.526], [6.375, 5.833, 15.476], [2.364, 0.415, 11.413], [5.368, 9.921, 7.655], [5.558, 4.642, 10.222], [9.426, 0.182, 10.05], [9.903, 5.971, 10.607], [0.792, 3.009, 8.475], [7.914, 2.068, 6.201], [8.447, 5.785, 8.334], [2.76, 0.124, 5.461], [0.438, 2.083, 5.69], [8.642, 6.518, 9.783], [2.792, 8.955, 5.047], [1.061, 4.412, 11.497], [9.002, 8.091, 9.491], [10.408, 5.377, 12.018], [7.43, 6.239, 10.839], [0.838, 8.941, 10.626], [0.823, 3.657, 5.306], [4.8, 7.733, 11.248], [6.051, 0.893, 9.673], [7.323, 0.282, 12.127], [7.905, 2.325, 10.752], [10.288, 6.767, 17.078], [3.788, 9.513, 7.848], [1.086, 4.467, 7.756], [6.609, 2.054, 5.196], [2.963, 7.455, 5.878], [4.806, 7.138, 9.708], [4.731, 3.863, 5.571], [8.792, 7.332, 16.968], [4.476, 5.563, 9.4], [4.02, 1.155, 5.042], [2.363, 3.917, 10.726], [10.486, 8.752, 14.721], [4.077, 7.878, 15.084], [8.201, 5.135, 6.877], [9.337, 1.757, 5.448], [6.716, 5.608, 6.308], [10.219, 1.77, 11.944], [8.079, 3.522, 6.905], [2.84, 0.066, 7.08], [6.01, 0.874, 8.07], [6.078, 8.706, 11.484], [5.057, 2.26, 5.728], [9.622, 5.495, 6.107], [9.419, 1.75, 10.542], [6.653, 1.366, 11.122], [3.342, 8.028, 7.355], [1.396, 0.926, 5.0], [5.08, 5.308, 6.296], [2.405, 9.454, 10.745], [10.343, 7.178, 14.328], [7.493, 1.018, 7.392], [9.175, 3.67, 16.846], [6.592, 4.387, 12.739], [1.676, 6.366, 5.895], [3.037, 5.212, 10.023], [7.334, 9.2, 12.417], [9.977, 2.751, 9.382], [4.261, 6.503, 5.497], [3.252, 9.611, 9.365], [3.346, 8.379, 11.567], [0.707, 5.04, 6.244], [9.705, 9.148, 10.543], [0.707, 1.94, 7.272], [3.49, 2.328, 14.458], [5.08, 1.998, 7.341], [5.472, 1.984, 11.973], [9.131, 4.81, 22.461], [2.174, 7.698, 20.018], [9.222, 5.058, 20.318], [3.879, 2.223, 23.566], [7.379, 2.224, 23.568], [9.104, 7.622, 19.966], [5.628, 6.172, 23.941], [0.334, 6.681, 19.918], [2.01, 10.319, 20.284], [10.387, 5.517, 18.19], [0.665, 7.799, 18.0], [7.507, 6.51, 19.945], [0.375, 8.947, 22.185], [9.132, 3.368, 23.99], [3.879, 8.946, 22.182], [3.629, 5.133, 15.221], [4.271, 5.338, 18.046], [3.883, 6.224, 21.982], [5.74, 2.362, 20.132], [3.77, 7.879, 18.019], [7.373, 8.945, 22.183], [9.124, 10.059, 22.468], [7.377, 6.226, 21.982], [9.124, 0.924, 23.94], [2.185, 2.294, 20.134], [2.097, 9.254, 18.479], [5.627, 10.062, 22.471], [7.384, 3.696, 22.174], [2.128, 3.366, 23.984], [0.297, 1.179, 19.858], [6.158, 7.908, 16.921], [2.233, 3.704, 18.731], [9.006, 2.434, 19.964], [0.379, 6.227, 21.981], [5.632, 4.812, 22.459], [5.628, 0.927, 23.947], [0.376, 7.469, 23.571], [9.155, 10.471, 20.38], [3.878, 7.47, 23.571], [0.443, 1.416, 14.795], [9.123, 8.614, 23.995], [5.623, 10.294, 20.325], [7.444, 1.068, 19.896], [3.854, 10.407, 18.447], [5.736, 3.78, 18.673], [0.377, 2.223, 23.564], [2.127, 6.17, 23.937], [3.881, 3.694, 22.172], [2.127, 0.924, 23.938], [0.375, 0.975, 21.981], [7.026, 8.873, 13.987], [3.92, 9.778, 15.35], [7.374, 7.47, 23.572], [0.532, 0.175, 18.104], [0.143, 10.374, 15.913], [2.127, 10.058, 22.466], [5.567, 9.298, 18.358], [3.927, 6.6, 19.766], [7.417, 2.537, 18.235], [5.505, 0.053, 16.316], [8.784, 6.71, 14.263], [1.998, 3.422, 16.718], [3.885, 0.975, 21.983], [2.127, 8.613, 23.993], [3.966, 1.257, 19.932], [8.118, 2.536, 14.578], [7.375, 0.976, 21.984], [0.379, 3.696, 22.17], [5.624, 8.617, 24.0], [2.131, 4.81, 22.459], [9.128, 6.172, 23.939], [5.63, 3.37, 23.986], [6.045, 3.062, 16.145], [0.492, 6.592, 12.971], [8.7, 0.191, 16.08], [1.1, 3.954, 14.123], [5.543, 5.088, 20.292], [6.894, 4.097, 14.617], [9.937, 2.697, 13.634], [4.594, 6.57, 16.408], [7.502, 7.603, 15.438], [0.339, 3.051, 18.74], [7.14, 0.011, 18.231], [2.168, 9.806, 16.357], [3.662, 1.452, 12.452], [3.99, 2.748, 18.433], [0.489, 6.407, 15.674], [8.859, 8.79, 11.926], [2.22, 5.177, 20.108], [9.054, 3.817, 18.559], [3.982, 10.398, 13.584], [5.8, 7.636, 19.675], [2.562, 3.708, 15.066], [7.48, 5.058, 18.497], [5.129, 6.416, 12.157], [7.135, 1.302, 16.393], [9.357, 4.443, 12.845], [3.21, 3.27, 11.913]]}, "structure_after_r2SCAN": {"cell_angstrom": [10.5, 10.5, 29.0], "elements": "O O Si O O O O O O Si Si O Si Si Si O O O Si O O O Si O O O Si Si O O Si O O O Si O Si O O Si O O O O O Si O Si O Si Si O O Si Si Si O O O O O Si O O O O Si Si O O O O Hf O O Hf Hf O O Hf O O O Hf O O O O O O O O O Hf O O O Hf Hf O O Hf O Hf O O Hf O Hf O Hf O O O Hf O Hf Hf O O O O O Hf Hf O Hf Hf Hf Hf O O O O O O Hf O O O O Hf O O O O O O O Sn Sn Sn Sn O O O Sn O O O O W O O W O O Sn O O", "tags": "01111011100000101111101111100001011011100010001001100011011011101101010121122121111122211211222211222111122221212111122222112112111111221122222211111111111111111111111111", "positions_angstrom": [[4.499, 5.243, 7.825], [2.018, 2.817, 9.545], [6.33, 5.479, 11.415], [7.198, 6.072, 15.03], [2.419, 0.431, 11.484], [5.368, 9.921, 7.655], [5.628, 4.725, 10.154], [9.46, 0.31, 9.885], [9.911, 6.099, 10.61], [0.792, 3.009, 8.475], [7.914, 2.068, 6.201], [8.447, 5.785, 8.334], [2.76, 0.124, 5.461], [0.438, 2.083, 5.69], [8.688, 6.626, 9.697], [2.792, 8.955, 5.047], [0.925, 4.318, 11.429], [9.112, 8.164, 9.33], [10.569, 5.584, 11.964], [7.453, 6.439, 10.73], [0.846, 9.06, 10.571], [0.823, 3.657, 5.306], [4.796, 7.778, 11.195], [6.08, 0.891, 9.654], [7.216, 0.463, 12.076], [7.936, 2.445, 10.662], [11.013, 7.023, 16.674], [3.788, 9.513, 7.848], [1.086, 4.467, 7.756], [6.609, 2.054, 5.196], [2.963, 7.455, 5.878], [4.716, 7.158, 9.672], [4.731, 3.863, 5.571], [9.468, 7.487, 16.625], [4.464, 5.572, 9.388], [4.02, 1.155, 5.042], [2.33, 3.874, 10.744], [11.602, 9.1, 14.144], [4.551, 7.86, 14.682], [8.201, 5.135, 6.877], [9.337, 1.757, 5.448], [6.716, 5.608, 6.308], [10.268, 1.836, 11.826], [8.079, 3.522, 6.905], [2.84, 0.066, 7.08], [6.01, 0.874, 8.07], [6.055, 8.8, 11.309], [5.057, 2.26, 5.728], [9.622, 5.495, 6.107], [9.428, 1.845, 10.452], [6.655, 1.546, 11.019], [3.342, 8.028, 7.355], [1.396, 0.926, 5.0], [5.08, 5.308, 6.296], [2.426, 9.498, 10.744], [11.167, 7.578, 13.894], [7.493, 1.018, 7.392], [10.276, 3.666, 16.347], [6.847, 4.458, 12.528], [1.676, 6.366, 5.895], [3.062, 5.149, 10.09], [7.296, 9.364, 12.2], [9.953, 2.887, 9.331], [4.261, 6.503, 5.497], [3.276, 9.663, 9.372], [3.332, 8.386, 11.551], [0.707, 5.04, 6.244], [9.732, 9.278, 10.37], [0.707, 1.94, 7.272], [4.067, 2.291, 14.248], [5.08, 1.998, 7.341], [5.437, 2.305, 11.679], [10.108, 4.954, 21.963], [3.054, 7.827, 19.566], [10.173, 5.189, 19.844], [4.856, 2.367, 23.069], [8.356, 2.368, 23.071], [9.995, 7.746, 19.55], [6.605, 6.316, 23.444], [1.224, 6.836, 19.451], [2.957, 10.467, 19.799], [11.207, 5.723, 17.689], [1.437, 8.047, 17.556], [8.436, 6.57, 19.44], [1.352, 9.09, 21.687], [10.109, 3.512, 23.493], [4.856, 9.09, 21.684], [4.357, 5.133, 14.671], [5.108, 5.417, 17.545], [4.86, 6.368, 21.485], [6.754, 2.466, 19.535], [4.604, 7.959, 17.615], [8.35, 9.088, 21.686], [10.1, 10.202, 21.97], [8.354, 6.37, 21.485], [10.101, 1.068, 23.443], [3.195, 2.445, 19.666], [3.01, 9.388, 18.014], [6.604, 10.206, 21.974], [8.36, 3.84, 21.677], [3.105, 3.509, 23.487], [1.297, 1.375, 19.385], [6.746, 8.17, 16.361], [3.275, 3.864, 18.259], [9.956, 2.572, 19.458], [1.356, 6.37, 21.484], [6.608, 4.956, 21.962], [6.604, 1.071, 23.45], [1.353, 7.613, 23.074], [10.157, 10.619, 19.888], [4.854, 7.614, 23.073], [1.385, 1.703, 14.378], [10.1, 8.758, 23.498], [6.606, 10.428, 19.864], [8.435, 1.137, 19.377], [4.808, 10.501, 18.003], [6.702, 3.854, 18.026], [1.354, 2.366, 23.067], [3.104, 6.314, 23.44], [4.858, 3.838, 21.675], [3.104, 1.067, 23.44], [1.352, 1.119, 21.484], [7.109, 8.964, 13.776], [4.928, 9.772, 14.943], [8.35, 7.614, 23.074], [1.49, 0.411, 17.619], [1.148, 10.607, 15.469], [3.104, 10.201, 21.968], [6.488, 9.405, 17.971], [4.835, 6.721, 19.293], [8.451, 2.553, 17.676], [6.418, 0.373, 15.832], [9.55, 7.438, 13.769], [2.823, 3.673, 16.297], [4.862, 1.119, 21.486], [3.104, 8.757, 23.496], [4.954, 1.398, 19.429], [8.784, 2.578, 14.279], [8.351, 1.12, 21.487], [1.356, 3.839, 21.673], [6.601, 8.761, 23.502], [3.108, 4.953, 21.962], [10.104, 6.316, 23.442], [6.607, 3.514, 23.488], [6.936, 3.428, 15.892], [1.076, 6.706, 12.59], [9.661, 0.258, 15.562], [1.537, 4.283, 13.987], [6.519, 5.215, 19.745], [7.73, 4.305, 14.233], [10.614, 2.91, 13.402], [5.32, 6.601, 15.88], [8.215, 7.887, 15.069], [1.343, 3.303, 18.377], [8.113, 0.009, 17.755], [3.159, 9.978, 15.943], [3.841, 1.434, 12.359], [4.946, 2.819, 17.904], [1.155, 6.744, 15.236], [8.806, 9.0, 11.694], [3.203, 5.311, 19.649], [10.046, 3.909, 18.04], [4.594, 10.35, 13.203], [6.751, 7.74, 19.184], [3.172, 3.805, 14.575], [8.48, 5.106, 17.974], [5.22, 6.48, 12.095], [8.09, 1.423, 15.922], [9.604, 4.751, 13.081], [3.041, 3.239, 12.053]]}, "run_times": ["melt and quench of 2 cells with the learned potential PET-MAD, 64 runs (170 atoms): 2,104 to 5,144 s each on 4 vCPUs (AMD EPYC, Intel Xeon).", "r²SCAN relaxation, 128 runs (170 atoms): 124 to 938 s each on 16 vCPUs (AMD EPYC, Intel Xeon).", "HSE06 single point, 3 runs (170 atoms): 432 to 1,078 s each on 16 vCPUs (AMD EPYC, Intel Xeon)."]}